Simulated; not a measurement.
{"formula": "LaMo2SbO9", "space_group": "C2/c", "property": "Mössbauer parameters", "of": {"nucleus": "121Sb"}, "method": {"name": "r²SCAN", "program": "dft", "known_error": "In our tests its isomer shifts missed 16 measured ones by 0.5 mm/s on average, and its quadrupole couplings missed 83 measured ones of various elements, three of them Sb's, by 10% in the median."}, "notes": ["The parameters are for atoms at rest. Velocities are for the γ ray of 37.13 keV. The coupling is eQVzz, for the ground level's tabulated quadrupole moment Q of −543 mb (Stone, IAEA, INDC(NDS)-0833, 2021).", "The isomer shift is against InSb, from the density at the nucleus by a straight line that is fitted to the measured shifts of 16 sites. In our tests that line put InSb itself at +0.47 mm/s, and not at zero. How well it ranks similar crystals hasn't been tested.", "Spin–orbit coupling is left out, which can move the gradients at and beside Sb. In our tests it moved some heavy elements' by next to nothing, and Bi's in Bi₂Se₃ by over half.", "The remaining notes are on the crystal's structure and ground state.", "In a wide-gap oxide of Ti, V, Nb, Ta, Mo or W, the gap in r²SCAN is typically 0 to 15% below the measured edge of absorption, by our tests."], "values": {"sites": {"Sb": {"isomer_shift_mm_per_s": -3.78, "quadrupole_coupling_mm_per_s": 17.63, "Vzz_1e21_V_per_m2": -40.2, "asymmetry": 0.06, "Vzz_axis": "at 38° to its shortest bond (to O)"}}}, "structure": {"cell": {"a": 13.22, "b": 14.628, "c": 11.025, "beta": 123.44}, "sites": [["La", "4e", 0, 0.1233, 0.25], ["La", "4e", 0, 0.676, 0.25], ["Mo", "8f", 0.1553, 0.1054, 0.0285], ["Mo", "8f", 0.2487, 0.1861, 0.6981], ["Sb", "8f", 0.1337, 0.4872, 0.5378], ["O", "8f", 0.0179, 0.4439, 0.5985], ["O", "8f", 0.0776, 0.0192, 0.9018], ["O", "8f", 0.0879, 0.2105, 0.9456], ["O", "8f", 0.1256, 0.2623, 0.2847], ["O", "8f", 0.1444, 0.0862, 0.1792], ["O", "8f", 0.1431, 0.1588, 0.5165], ["O", "8f", 0.1824, 0.2634, 0.7563], ["O", "8f", 0.1915, 0.4083, 0.9286], ["O", "8f", 0.202, 0.4189, 0.1944]], "relaxed_in": "r²SCAN", "starting_structure": "a calculated one from the Materials Project"}, "ground_state": {"method": "r²SCAN", "program": "dft", "energy_above_hull_meV_per_atom": 0, "magnetic_order": "none"}, "notes_on_the_results": {"notes": ["By Löwdin's projections, Sb's valence shell holds 1.68 s and 1.83 p electrons, of which the p orbital along the axis of Vzz holds 0.84 electrons, and the two across it 0.49 each on average. These counts move charge from anions to cations, so they compare only between sites with like neighbours, and to about 0.03 electron. In our tests such counts followed large changes of a gradient, but not always those of about 10%. In a few test crystals an s electron was worth about −19 mm/s of shift, and a p electron +1."]}, "run_times": {"this_property": ["r²SCAN single point with electric field gradients (52 atoms, 48 k-points): 40 s on 16 vCPUs (AMD EPYC).", "r²SCAN single point (52 atoms, 48 k-points): 62 s on 16 vCPUs (AMD EPYC).", "Together these used 27 vCPU-minutes."]}}